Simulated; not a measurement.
{"formula": "CaLaMnCrO6", "space_group": "Pc", "property": "orbital make-up of the electronic states", "method": {"name": "r²SCAN+U (U = 1.7 eV on Mn and 1 eV on Cr), with Löwdin's projections of the states", "program": "our DFT code", "known_error": "In our tests on eleven compounds of Cr to Ni, VASP's U, which acts on other orbitals than our DFT code's, gave the d states 1 to 9 points more of the valence edge, in one made the lowest empty state another band's, and moved the d states' centre up by up to 0.4 eV and the anion's p down by up to 0.6 in the five where those were compared, while another choice of orbitals often changes a share by 10 to 60% of itself."}, "notes": ["Our DFT code projects the states on free atoms' orbitals, made orthogonal by Löwdin's method, and our own script averages over energy, so counts and shares are approximate.", "A shell's centre is the mean energy of the middle 80% of its filled states, over all its element's atoms, and its marks are the means around their 10% and 90% points. Its count includes its share of the bonds, so a formally empty shell has one too.", "What a shell has below the lowest energy that is counted, as in the 2s bands of N, O and F, is left out, so its count can be short.", "Energies are from the valence-band top, and states are counted down to −12 eV. A shell may have gaps between its marks, so its centre is a mean and needn't be a level. Weight in a distant band can pull a mark far out, and the centre too.", "The U lowers the filled states of the shell that it acts on and raises the empty ones, so these figures depend on its size.", "The shares of the highest filled and the lowest empty state are means over any states that are degenerate with them. Those within 0.3 eV can differ, since a flatter band nearby can outweigh that state.", "The rest of the states lies in shells that aren't named, such as most elements' outer s, or in no orbital, as between the atoms. Most metals' empty p shells aren't projected on, so their neighbours' counts and shares take in part of that weight.", "The empty d shell of Ca is projected on for the shares, and not for the counts.", "The d shells of Ca and La are wide enough to take in part of the neighbours' states, so their weight in the filled states can be too high.", "The f shell of La is empty in the free atom, so its count is mixed in from other states, and its weight in the filled states depends much on the projection.", "The remaining notes are on the crystal's structure and ground state.", "In our tests on oxides, the gap in r²SCAN with a U missed measured ones by 0.5 eV on average, and was about as often too wide as too narrow.", "r²SCAN+U can choose the wrong magnetic order, or give one to a crystal that really has none."], "values": {"filled_shells": {"La 5d": {"electrons_per_atom": 1.2, "centre_eV": -3.65, "lower_mark_eV": -5.7, "upper_mark_eV": -1.6}, "La 4f": {"electrons_per_atom": 0.2, "centre_eV": -2.57, "lower_mark_eV": -4.9, "upper_mark_eV": -1.1}, "Mn 3d": {"electrons_per_atom": 4.8, "centre_eV": -4.72, "lower_mark_eV": -6.1, "upper_mark_eV": -1.8}, "Cr 3d": {"electrons_per_atom": 4.1, "centre_eV": -2.53, "lower_mark_eV": -5.2, "upper_mark_eV": -0.2}, "O 2p": {"electrons_per_atom": 5.0, "centre_eV": -3.18, "lower_mark_eV": -5.5, "upper_mark_eV": -1.3}}, "shares_within_0.3_eV_of_the_valence_band_top_percent": {"Cr 3d": 52, "O 2p": 42, "La 5d": 1, "Ca 3d": 1, "Mn 3d": 1, "La 4f": 1, "the rest": 3}, "shares_within_0.3_eV_of_the_conduction_band_bottom_percent": {"Mn 3d": 49, "O 2p": 21, "Cr 3d": 21, "the rest": 8}, "shares_of_the_highest_filled_state_percent": {"Cr 3d": 51, "O 2p": 43, "Mn 3d": 2, "La 5d": 1, "Ca 3d": 1, "La 4f": 1, "the rest": 2}, "shares_of_the_lowest_empty_state_percent": {"Mn 3d": 49, "Cr 3d": 24, "O 2p": 16, "La 5d": 1, "the rest": 9}}, "structure": {"cell": {"a": 5.394, "b": 5.393, "c": 9.325, "beta": 125.25}, "sites": [["Ca", "2a", 0, 0.2159, 0], ["La", "2a", 0.4893, 0.2708, 0.4999], ["Mn", "2a", 0.2432, 0.2505, 0.7503], ["Cr", "2a", 0.7423, 0.2512, 0.2494], ["O", "2a", 0.0563, 0.0229, 0.281], ["O", "2a", 0.4163, 0.4718, 0.2129], ["O", "2a", 0.4834, 0.0313, 0.7189], ["O", "2a", 0.5579, 0.2579, 0.9945], ["O", "2a", 0.9393, 0.2373, 0.505], ["O", "2a", 1.0018, 0.4616, 0.7867]], "relaxed_in": "r²SCAN+U (U = 1.7 eV on Mn and 1 eV on Cr)", "starting_structure": "a calculated one from the Alexandria database"}, "ground_state": {"method": "r²SCAN+U", "program": "our DFT code", "energy_above_hull_meV_per_atom": 0, "magnetic_order": "ferrimagnetic"}, "run_times": {"this_property": ["Our DFT code, r²SCAN+U single point with density of states, 2 runs (20 atoms, 100 k-points, 968-point k-mesh for the density of states, spin-polarised): 3.4 to 3.5 min each on 16 vCPUs (AMD EPYC).", "Of these, the runs added for the analysis of the shells (methods run: r²SCAN+U) used 56 vCPU-minutes.", "Of these, the runs added for the analysis of the band edges (methods run: r²SCAN+U) used 54 vCPU-minutes.", "A calculation may also rest on runs that weren't added for it."]}}